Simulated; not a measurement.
{"formula": "BaAg2SiTe3Se", "space_group": "Cm", "property": "Raman spectrum", "method": {"name": "harmonic modes at Γ, from force constants by displacements in r²SCAN+rVV10, and Born charges and Raman tensors by perturbation theory in r²SCAN, with Placzek's formula for a powder's areas at 532 nm and 300 K, off resonance", "program": "The DFT code, with our own scripts for the modes, their symmetries and their areas", "known_error": "In our tests on 40 insulators, half of 110 measured Raman lines were met within 1.4%, and nine in ten within 7%."}, "notes": ["Strongest means of largest area. Widths aren't calculated, and a narrow line may stand taller.", "Only a few kinds of bond are examined in naming a mode's motion, so it may also stretch others.", "Stability away from Γ wasn't calculated.", "The values leave out spin–orbit coupling.", "The remaining notes are on the crystal's structure and ground state.", "r²SCAN+rVV10 puts Cu's and Ag's filled d levels too high, so such a compound's gap is typically 0.6 to 1.1 eV too narrow, and can close."], "caution": "Some of these results are doubtful; see the notes after them.", "structure": {"cell": {"a": 8.71, "b": 10.627, "c": 6.682, "beta": 129}, "sites": [["Ag", "4b", 0, 0.2455, 0], ["Ba", "2a", 0.4704, 0, 0.4631], ["Si", "2a", 0.9923, 0, 0.5172], ["Te", "2a", 0.6442, 0, 0.1039], ["Te", "4b", 0.1497, 0.1951, 0.5064], ["Se", "2a", 0.0096, 0, 0.8706]], "relaxed_in": "r²SCAN+rVV10", "starting_structure": "a calculated one from the Open Quantum Materials Database"}, "values": {"lines_allowed_by_symmetry": 21, "strongest_line_cm-1": null, "strongest_line_percent_of_area": null, "strongest_line_efficiency_1e-9_per_cm_per_sr": null, "total_efficiency_1e-9_per_cm_per_sr": null, "lines": [{"frequency_cm-1": 7, "symmetry": "A″", "area_percent_of_strongest": null, "kinetic_energy_and_motion": "Ag 96%"}, {"frequency_cm-1": 19, "symmetry": "A″", "area_percent_of_strongest": null, "kinetic_energy_and_motion": "Te 43%, Ag 32%, Ba 23%"}, {"frequency_cm-1": 26, "symmetry": "A′", "area_percent_of_strongest": null, "kinetic_energy_and_motion": "Ba 33%, Te 33%, Ag 21%"}, {"frequency_cm-1": 46, "symmetry": "A′", "area_percent_of_strongest": null, "kinetic_energy_and_motion": "Ag 65%, Ba 22%"}, {"frequency_cm-1": 64, "symmetry": "A″", "area_percent_of_strongest": null, "kinetic_energy_and_motion": "Ag 50%, Te 44%"}, {"frequency_cm-1": 66, "symmetry": "A′", "area_percent_of_strongest": null, "kinetic_energy_and_motion": "Ag 70%, Te 18%"}, {"frequency_cm-1": 77, "symmetry": "A′", "area_percent_of_strongest": null, "kinetic_energy_and_motion": "Ba 38%, Se 29%, Te 17%"}, {"frequency_cm-1": 93, "symmetry": "A′", "area_percent_of_strongest": null, "kinetic_energy_and_motion": "Te 63%, Se 22%"}, {"frequency_cm-1": 97, "symmetry": "A′", "area_percent_of_strongest": null, "kinetic_energy_and_motion": "Ba 43%, Te 38%"}, {"frequency_cm-1": 97, "symmetry": "A″", "area_percent_of_strongest": null, "kinetic_energy_and_motion": "Ba 51%, Te 39%"}, {"frequency_cm-1": 104, "symmetry": "A′", "area_percent_of_strongest": null, "kinetic_energy_and_motion": "Ag 43%, Te 31%, Se 22%"}, {"frequency_cm-1": 108, "symmetry": "A″", "area_percent_of_strongest": null, "kinetic_energy_and_motion": "Te 67%, Se 18%"}, {"frequency_cm-1": 112, "symmetry": "A″", "area_percent_of_strongest": null, "kinetic_energy_and_motion": "Ag 57%, Te 29%"}, {"frequency_cm-1": 118, "symmetry": "A″", "area_percent_of_strongest": null, "kinetic_energy_and_motion": "Te 95%"}, {"frequency_cm-1": 130, "symmetry": "A′", "area_percent_of_strongest": null, "kinetic_energy_and_motion": "Te 65%, Se 16%"}, {"frequency_cm-1": 145, "symmetry": "A″", "area_percent_of_strongest": null, "kinetic_energy_and_motion": "Se 57%, Te 24%, Ag 17%"}, {"frequency_cm-1": 148, "symmetry": "A′", "area_percent_of_strongest": null, "kinetic_energy_and_motion": "Te 64%, Ag 32%"}, {"frequency_cm-1": 175, "symmetry": "A′", "area_percent_of_strongest": null, "kinetic_energy_and_motion": "Te 55%, Se 41%"}, {"frequency_cm-1": 348, "symmetry": "A′", "area_percent_of_strongest": null, "kinetic_energy_and_motion": "Si 89%"}, {"frequency_cm-1": 354, "symmetry": "A″", "area_percent_of_strongest": null, "kinetic_energy_and_motion": "Si 88%"}, {"frequency_cm-1": 400, "symmetry": "A′", "area_percent_of_strongest": null, "kinetic_energy_and_motion": "Si 82%, Se 16%; stretches Si–Se"}], "optical_modes_by_where_symmetry_allows_them": {"Raman and infrared": "12A′ + 9A″"}, "mean_electronic_permittivity": 7.87}, "ground_state": {"method": "r²SCAN+rVV10", "program": "dft", "energy_above_hull_meV_per_atom": 38, "magnetic_order": "none"}, "notes_on_the_results": {"notes": ["In r²SCAN+rVV10 the least direct gap is only 0.54 eV, under our limit of 0.7 eV, below which a response of third order depends strongly on the gap, and may not be converged. So the lines' areas are unsettled, and nothing that rests on them counts as a value.", "Its lines under 50 cm⁻¹ aren't counted among the strongest, in the shares or in the efficiencies. They lie close to the laser's own line, and their areas go nearly as the inverse square of an unsure frequency. As calculated, and in percent of the strongest line above 50 cm⁻¹, those areas are 308 at 7, 24 at 19, 13 at 26 and 15 at 46 cm⁻¹.", "By the unsettled areas, the line of largest area above 50 cm⁻¹, at 175 cm⁻¹ and of symmetry A′, has an efficiency of 4262 × 10⁻⁹ per cm and steradian, and 55% of the area of all the transverse lines above 50 cm⁻¹. Together, they have 7689 × 10⁻⁹ per cm and steradian.", "In the vibration at 175 cm⁻¹, with the largest move of an atom taken as 0.1 Å, the first-order changes of length include +0.05 Å for Si–Se (2.27 Å long), +0.07 Å for Si–Te (2.51 Å long), −0.04 Å for Ag–Se (2.77 Å long), −0.03 to −0.01 Å for Ag–Te (2.81 to 2.88 Å long, and changing most at 2.81), −0.05 to 0.00 Å for Ba–Se (3.43 to 3.66 Å long, and changing most at 3.43) and −0.04 to +0.01 Å for Ba–Te (3.53 to 3.63 Å long, and changing most at 3.53).", "For the three strongest lines above 50 cm⁻¹ by the unsettled areas, the sites with at least 15% of the kinetic energy are: Se (41%), Te2 (35%) and Te1 (20%) in the A′ line at 175 cm⁻¹; Se (57%), Te2 (18%) and Ag (17%) in the A″ line at 145 cm⁻¹; Te2 (54%) and Ag (32%) in the A′ line at 148 cm⁻¹. An element's sites are numbered in the structure's order.", "With a least direct gap of only 0.54 eV in r²SCAN+rVV10, the Raman strengths are rough, and in our test a gap of 1.2 eV gave ZnO the wrong strongest line. They grow fast as a gap narrows, so any error in the gap shows in them, and a laser of 2.33 eV that is near the real gap, or above it, gives other strengths, by resonance.", "The lowest frequency is too near zero to tell whether the crystal would distort, since for such a vibration a real one under 20 cm⁻¹ can't be told from an imaginary one.", "Polar modes are given at their transverse frequencies, with only the Raman area that is scattered within about 15 cm⁻¹ of those. Their longitudinal and oblique waves scatter at other frequencies, up to 411 cm⁻¹, and are left out of the lines, the total and the shares."]}, "run_times": {"this_property": ["r²SCAN+rVV10 finite-difference Γ-point phonons with their ground state, 2 runs (8 atoms): 6.3 min (168 k-points) and 17 min (648 k-points) on 16 vCPUs (Intel Xeon).", "r²SCAN DFPT permittivity and Born charges with their ground state (8 atoms, 168 k-points, further k-points of its own for the field's response): 3.7 min on 16 vCPUs (Intel Xeon).", "r²SCAN DFPT Raman tensors and χ⁽²⁾ with their ground state (8 atoms, 4×4×4 k-mesh, 6×6×6 k-mesh for the density and further k-points of its own for the field's response): 59 min on 16 vCPUs (Intel Xeon).", "Together these used 23 vCPU-hours."]}}